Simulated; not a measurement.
{"formula": "AgBiSe2", "space_group": "P-3m1", "property": "band gap under pressure", "method": {"name": "r²SCAN+rVV10, from cells of slightly less and more volume with the shape and atoms relaxed, at 0 K", "program": "dft", "known_error": "In our tests of r²SCAN on nine mostly stiff crystals without moments, the gap's dE/d ln V was on average 1.0 eV from the measured one and its dE/dP 7 meV per GPa, though a soft crystal's error per GPa can be many times that."}, "notes": ["The remaining notes are on the crystal's structure and ground state.", "A crystal with this formula and space group has been made, but this one began from another, predicted structure, and needn't have the same arrangement of atoms.", "r²SCAN+rVV10 puts Cu's and Ag's filled d levels too high, so such a compound's gap is typically 0.6 to 1.1 eV too narrow, and can close.", "With spin–orbit coupling a gap in r²SCAN+rVV10 is usually too narrow, so it needn't be nearer the real one than the gap without."], "caution": "Some of these results are doubtful; see the notes after them.", "values": {"gap_slope_with_pressure_meV_per_GPa": 11.2, "gap_slope_with_log_volume_eV": -0.73, "least_direct_gap_slope_with_log_volume_eV": -0.33, "hydrostatic_bulk_modulus_GPa": 65.2}, "structure": {"cell": {"a": 4.105, "c": 6.785}, "sites": [["Ag", "1a", 0, 0, 0], ["Bi", "1b", 0, 0, 0.5], ["Se", "2d", "1/3", "2/3", 0.2376]], "relaxed_in": "r²SCAN+rVV10", "starting_structure": "a calculated one from the Alexandria database"}, "ground_state": {"method": "r²SCAN+rVV10", "program": "dft", "energy_above_hull_meV_per_atom": 27, "band_gap_eV": 0.61, "band_gap_with_spin_orbit_eV": 0.29, "magnetic_order": "none"}, "notes_on_the_results": {"notes": ["With 2% less and more volume (steps of 0.02 in ln V), and the shape and atoms relaxed, the pressure changes by +1.37 and −1.24 GPa, which is a bulk modulus of 65.2 GPa. Each 1% of volume changes a by 0.35% and c by 0.30%.", "The r²SCAN+rVV10 gap changes by +15 meV when squeezed and by −14 meV when stretched, so dE/d ln V is −0.73 eV and dE/dP is 11.2 meV per GPa.", "The least direct gap changes by +7 meV when squeezed and by −6 meV when stretched, so its dE/d ln V is −0.33 eV and its dE/dP is 5.1 meV per GPa.", "A slope of under 1 eV in the volume is within the method's error, so even its sign is unsure.", "Spin–orbit coupling more than halves the gap in r²SCAN+rVV10, so these values, which leave it out, may be far off.", "The remaining notes are on the crystal's structure and ground state.", "The crystal lies 27 meV per atom above another structure of this formula, one from the Materials Project in space group R-3m."]}, "run_times": {"this_property": ["r²SCAN+rVV10 relaxation in a fixed cell, 5 runs (4 atoms, 450 k-points): from 11 s (1 step) to 24 s (3 steps) on 4 vCPUs (Intel Xeon), summing to 82 s.", "r²SCAN+rVV10 single point with band energies, 3 runs (4 atoms, 288 k-points, bands at 49 k-points): 10 to 13 s each on 4 vCPUs (Intel Xeon), summing to 36 s.", "Together these used 7.9 vCPU-minutes."]}}